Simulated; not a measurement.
{"formula": "RuC4O4F6", "space_group": "P-1", "property": "infrared spectrum", "method": {"name": "r²SCAN+rVV10, from the harmonic vibrations at Γ and the Born charges, with those charges from Berry phases, and with the electronic permittivity in HSE06", "program": "dft", "known_error": "In our tests of r²SCAN on 200 measured infrared and Raman lines of 41 crystals, half of the frequencies were within 1.6% and nine in ten within 7%, soft ones worst, but no intensity was compared with a measurement; none of those tests was on a magnet."}, "notes": ["In our tests HSE06's electronic permittivity was 5% below the measured one in MnO, and 7 to 25% below PBEsol+U's in four oxides.", "By symmetry, the optical modes are 45Ag, seen in Raman spectra alone; and 42Au, seen in infrared spectra alone.", "Only a few kinds of bond are examined in naming a mode's motion, so it may also stretch others.", "The lines are at their harmonic, transverse frequencies. Stability away from Γ wasn't calculated. Intensities are areas, averaged over directions and for a mole of the formula as it's written. A relative one has the largest as 100, and is null where symmetry forbids the line. Only the main shares of the kinetic energy are given.", "The remaining notes are on the crystal's structure and ground state.", "Without a U, the gap in r²SCAN+rVV10 of a compound with moments on an open d shell can be several times too narrow.", "r²SCAN+rVV10 can choose the wrong magnetic order, or give one to a crystal that really has none."], "caution": "Some of these results are doubtful; see the notes after them.", "structure": {"cell": {"a": 5.248, "b": 8.659, "c": 8.179, "alpha": 86.96, "beta": 80.61, "gamma": 85.16}, "sites": [["Ru", "2i", 0.1741, 0.4637, 0.0618], ["C", "2i", 0.0431, 0.2309, 0.8628], ["C", "2i", 0.0551, 0.0721, 0.7843], ["C", "2i", 0.299, 0.6242, 0.7425], ["C", "2i", 0.4776, 0.7018, 0.599], ["O", "2i", 0.0624, 0.6303, 0.7385], ["O", "2i", 0.1377, 0.674, 0.1704], ["O", "2i", 0.2119, 0.2527, 0.9498], ["O", "2i", 0.4101, 0.562, 0.8593], ["F", "2i", 0.1813, 0.9731, 0.2125], ["F", "2i", 0.1711, 0.0815, 0.626], ["F", "2i", 0.1913, 0.9631, 0.864], ["F", "2i", 0.348, 0.7602, 0.4811], ["F", "2i", 0.3319, 0.4007, 0.4682], ["F", "2i", 0.4118, 0.1855, 0.3403]], "relaxed_in": "r²SCAN+rVV10", "starting_structure": "a measured one from the Crystallography Open Database"}, "values": {"infrared_active_lines": 42, "strongest_line_cm-1": 1638, "its_intensity_km_per_mol": 804, "total_intensity_km_per_mol": 4788, "highest_polar_longitudinal_frequency_cm-1": 1668, "lines": [{"frequency_cm-1": 36, "symmetry": "Ag", "relative_intensity": null, "raman_active": true, "kinetic_energy": "F 80%", "motion": "shifts C₂O₂F₃ groups"}, {"frequency_cm-1": 55, "symmetry": "Au", "relative_intensity": 0, "raman_active": false, "kinetic_energy": "F 91%", "motion": "turns C₂O₂F₃ groups"}, {"frequency_cm-1": 56, "symmetry": "Ag", "relative_intensity": null, "raman_active": true, "kinetic_energy": "F 90%"}, {"frequency_cm-1": 61, "symmetry": "Au", "relative_intensity": 0, "raman_active": false, "kinetic_energy": "F 74%"}, {"frequency_cm-1": 64, "symmetry": "Ag", "relative_intensity": null, "raman_active": true, "kinetic_energy": "F 77%", "motion": "shifts C₂O₂F₃ groups"}, {"frequency_cm-1": 72, "symmetry": "Au", "relative_intensity": 0, "raman_active": false, "kinetic_energy": "F 95%", "motion": "turns C₂O₂F₃ groups"}, {"frequency_cm-1": 81, "symmetry": "Au", "relative_intensity": 0, "raman_active": false, "kinetic_energy": "F 82%", "motion": "shifts C₂O₂F₃ groups"}, {"frequency_cm-1": 84, "symmetry": "Ag", "relative_intensity": null, "raman_active": true, "kinetic_energy": "F 86%"}, {"frequency_cm-1": 90, "symmetry": "Ag", "relative_intensity": null, "raman_active": true, "kinetic_energy": "O 43%, F 40%, C 17%"}, {"frequency_cm-1": 98, "symmetry": "Au", "relative_intensity": 0, "raman_active": false, "kinetic_energy": "F 72%, Ru 16%"}, {"frequency_cm-1": 107, "symmetry": "Au", "relative_intensity": 0, "raman_active": false, "kinetic_energy": "O 47%, F 43%", "motion": "turns C₂O₂F₃ groups"}, {"frequency_cm-1": 107, "symmetry": "Au", "relative_intensity": 0, "raman_active": false, "kinetic_energy": "O 47%, F 40%"}, {"frequency_cm-1": 114, "symmetry": "Ag", "relative_intensity": null, "raman_active": true, "kinetic_energy": "F 84%", "motion": "shifts C₂O₂F₃ groups"}, {"frequency_cm-1": 133, "symmetry": "Ag", "relative_intensity": null, "raman_active": true, "kinetic_energy": "F 72%, O 16%"}, {"frequency_cm-1": 148, "symmetry": "Ag", "relative_intensity": null, "raman_active": true, "kinetic_energy": "F 35%, O 34%, Ru 24%"}, {"frequency_cm-1": 162, "symmetry": "Ag", "relative_intensity": null, "raman_active": true, "kinetic_energy": "F 39%, O 33%, Ru 18%"}, {"frequency_cm-1": 163, "symmetry": "Ag", "relative_intensity": null, "raman_active": true, "kinetic_energy": "F 49%, O 32%", "motion": "turns C₂O₂F₃ groups"}, {"frequency_cm-1": 165, "symmetry": "Au", "relative_intensity": 0, "raman_active": false, "kinetic_energy": "F 58%, O 22%, C 20%"}, {"frequency_cm-1": 176, "symmetry": "Au", "relative_intensity": 1, "raman_active": false, "kinetic_energy": "F 54%, O 26%, C 20%"}, {"frequency_cm-1": 183, "symmetry": "Ag", "relative_intensity": null, "raman_active": true, "kinetic_energy": "O 55%, Ru 33%"}, {"frequency_cm-1": 198, "symmetry": "Ag", "relative_intensity": null, "raman_active": true, "kinetic_energy": "F 62%, O 20%", "motion": "shifts C₂O₂F₃ groups"}, {"frequency_cm-1": 199, "symmetry": "Au", "relative_intensity": 0, "raman_active": false, "kinetic_energy": "F 43%, O 40%, C 16%"}, {"frequency_cm-1": 201, "symmetry": "Ag", "relative_intensity": null, "raman_active": true, "kinetic_energy": "F 53%, O 31%"}, {"frequency_cm-1": 205, "symmetry": "Au", "relative_intensity": 0, "raman_active": false, "kinetic_energy": "O 95%", "motion": "bends C₂O₂F₃ groups"}, {"frequency_cm-1": 206, "symmetry": "Ag", "relative_intensity": null, "raman_active": true, "kinetic_energy": "F 59%, O 24%", "motion": "shifts C₂O₂F₃ groups"}, {"frequency_cm-1": 239, "symmetry": "Au", "relative_intensity": 2, "raman_active": false, "kinetic_energy": "F 52%, Ru 35%"}, {"frequency_cm-1": 251, "symmetry": "Au", "relative_intensity": 1, "raman_active": false, "kinetic_energy": "F 49%, Ru 32%"}, {"frequency_cm-1": 256, "symmetry": "Au", "relative_intensity": 1, "raman_active": false, "kinetic_energy": "F 54%, Ru 36%"}, {"frequency_cm-1": 278, "symmetry": "Ag", "relative_intensity": null, "raman_active": true, "kinetic_energy": "O 46%, F 32%, Ru 20%", "motion": "bends C₂O₂F₃ groups"}, {"frequency_cm-1": 284, "symmetry": "Ag", "relative_intensity": null, "raman_active": true, "kinetic_energy": "O 43%, F 37%, Ru 16%", "motion": "bends C₂O₂F₃ groups"}, {"frequency_cm-1": 290, "symmetry": "Ag", "relative_intensity": null, "raman_active": true, "kinetic_energy": "O 51%, Ru 47%"}, {"frequency_cm-1": 312, "symmetry": "Ag", "relative_intensity": null, "raman_active": true, "kinetic_energy": "O 49%, F 45%", "motion": "bends C₂O₂F₃ groups"}, {"frequency_cm-1": 342, "symmetry": "Au", "relative_intensity": 0, "raman_active": false, "kinetic_energy": "O 54%, F 32%", "motion": "bends C₂O₂F₃ groups"}, {"frequency_cm-1": 347, "symmetry": "Au", "relative_intensity": 1, "raman_active": false, "kinetic_energy": "O 48%, F 35%", "motion": "bends C₂O₂F₃ groups"}, {"frequency_cm-1": 356, "symmetry": "Ag", "relative_intensity": null, "raman_active": true, "kinetic_energy": "F 39%, Ru 37%, O 20%", "motion": "bends C₂O₂F₃ groups"}, {"frequency_cm-1": 358, "symmetry": "Ag", "relative_intensity": null, "raman_active": true, "kinetic_energy": "Ru 48%, F 34%"}, {"frequency_cm-1": 368, "symmetry": "Ag", "relative_intensity": null, "raman_active": true, "kinetic_energy": "F 38%, O 36%, Ru 21%", "motion": "bends C₂O₂F₃ groups"}, {"frequency_cm-1": 372, "symmetry": "Au", "relative_intensity": 0, "raman_active": false, "kinetic_energy": "F 54%, O 39%", "motion": "bends C₂O₂F₃ groups"}, {"frequency_cm-1": 386, "symmetry": "Au", "relative_intensity": 7, "raman_active": false, "kinetic_energy": "O 44%, F 40%", "motion": "bends C₂O₂F₃ groups"}, {"frequency_cm-1": 505, "symmetry": "Ag", "relative_intensity": null, "raman_active": true, "kinetic_energy": "F 57%, O 34%", "motion": "bends C₂O₂F₃ groups"}, {"frequency_cm-1": 508, "symmetry": "Ag", "relative_intensity": null, "raman_active": true, "kinetic_energy": "F 55%, O 36%", "motion": "bends C₂O₂F₃ groups"}, {"frequency_cm-1": 511, "symmetry": "Au", "relative_intensity": 3, "raman_active": false, "kinetic_energy": "F 56%, O 37%", "motion": "bends C₂O₂F₃ groups"}, {"frequency_cm-1": 514, "symmetry": "Au", "relative_intensity": 3, "raman_active": false, "kinetic_energy": "O 54%, F 27%", "motion": "bends C₂O₂F₃ groups"}, {"frequency_cm-1": 516, "symmetry": "Ag", "relative_intensity": null, "raman_active": true, "kinetic_energy": "F 82%", "motion": "bends C₂O₂F₃ groups"}, {"frequency_cm-1": 516, "symmetry": "Au", "relative_intensity": 4, "raman_active": false, "kinetic_energy": "F 55%, O 38%", "motion": "bends C₂O₂F₃ groups"}, {"frequency_cm-1": 519, "symmetry": "Au", "relative_intensity": 1, "raman_active": false, "kinetic_energy": "F 76%", "motion": "bends C₂O₂F₃ groups"}, {"frequency_cm-1": 523, "symmetry": "Ag", "relative_intensity": null, "raman_active": true, "kinetic_energy": "F 44%, O 44%", "motion": "bends C₂O₂F₃ groups"}, {"frequency_cm-1": 525, "symmetry": "Au", "relative_intensity": 3, "raman_active": false, "kinetic_energy": "F 76%", "motion": "bends C₂O₂F₃ groups"}, {"frequency_cm-1": 528, "symmetry": "Ag", "relative_intensity": null, "raman_active": true, "kinetic_energy": "F 62%, O 26%", "motion": "bends C₂O₂F₃ groups"}, {"frequency_cm-1": 536, "symmetry": "Ag", "relative_intensity": null, "raman_active": true, "kinetic_energy": "O 64%, F 22%", "motion": "bends C₂O₂F₃ groups"}, {"frequency_cm-1": 537, "symmetry": "Au", "relative_intensity": 6, "raman_active": false, "kinetic_energy": "O 57%, F 23%", "motion": "bends C₂O₂F₃ groups"}, {"frequency_cm-1": 633, "symmetry": "Ag", "relative_intensity": null, "raman_active": true, "kinetic_energy": "F 45%, O 44%", "motion": "bends C₂O₂F₃ groups"}, {"frequency_cm-1": 634, "symmetry": "Ag", "relative_intensity": null, "raman_active": true, "kinetic_energy": "O 46%, F 43%", "motion": "bends C₂O₂F₃ groups"}, {"frequency_cm-1": 637, "symmetry": "Au", "relative_intensity": 0, "raman_active": false, "kinetic_energy": "O 49%, F 41%", "motion": "bends C₂O₂F₃ groups"}, {"frequency_cm-1": 640, "symmetry": "Au", "relative_intensity": 0, "raman_active": false, "kinetic_energy": "O 53%, F 38%", "motion": "bends C₂O₂F₃ groups"}, {"frequency_cm-1": 732, "symmetry": "Au", "relative_intensity": 16, "raman_active": false, "kinetic_energy": "F 59%, O 23%, C 19%", "motion": "bends C₂O₂F₃ groups"}, {"frequency_cm-1": 736, "symmetry": "Au", "relative_intensity": 14, "raman_active": false, "kinetic_energy": "F 61%, O 21%, C 17%", "motion": "bends C₂O₂F₃ groups"}, {"frequency_cm-1": 740, "symmetry": "Ag", "relative_intensity": null, "raman_active": true, "kinetic_energy": "F 62%, O 22%, C 16%", "motion": "bends C₂O₂F₃ groups"}, {"frequency_cm-1": 746, "symmetry": "Ag", "relative_intensity": null, "raman_active": true, "kinetic_energy": "F 65%, O 19%, C 16%", "motion": "bends C₂O₂F₃ groups"}, {"frequency_cm-1": 756, "symmetry": "Au", "relative_intensity": 3, "raman_active": false, "kinetic_energy": "C 71%, F 17%", "motion": "bends C₂O₂F₃ groups"}, {"frequency_cm-1": 758, "symmetry": "Ag", "relative_intensity": null, "raman_active": true, "kinetic_energy": "C 72%, F 17%", "motion": "bends C₂O₂F₃ groups"}, {"frequency_cm-1": 767, "symmetry": "Au", "relative_intensity": 3, "raman_active": false, "kinetic_energy": "C 72%, F 16%", "motion": "bends C₂O₂F₃ groups"}, {"frequency_cm-1": 770, "symmetry": "Ag", "relative_intensity": null, "raman_active": true, "kinetic_energy": "C 73%, F 15%", "motion": "bends C₂O₂F₃ groups"}, {"frequency_cm-1": 863, "symmetry": "Au", "relative_intensity": 8, "raman_active": false, "kinetic_energy": "O 49%, F 29%, C 21%", "motion": "stretches C–C"}, {"frequency_cm-1": 871, "symmetry": "Au", "relative_intensity": 9, "raman_active": false, "kinetic_energy": "O 52%, F 27%, C 21%"}, {"frequency_cm-1": 875, "symmetry": "Ag", "relative_intensity": null, "raman_active": true, "kinetic_energy": "O 53%, F 25%, C 22%"}, {"frequency_cm-1": 888, "symmetry": "Ag", "relative_intensity": null, "raman_active": true, "kinetic_energy": "O 57%, C 22%, F 22%"}, {"frequency_cm-1": 1114, "symmetry": "Au", "relative_intensity": 65, "raman_active": false, "kinetic_energy": "C 77%, F 22%", "motion": "stretches C–F antisymmetrically"}, {"frequency_cm-1": 1127, "symmetry": "Au", "relative_intensity": 94, "raman_active": false, "kinetic_energy": "C 76%, F 22%", "motion": "stretches C–F antisymmetrically"}, {"frequency_cm-1": 1144, "symmetry": "Ag", "relative_intensity": null, "raman_active": true, "kinetic_energy": "C 75%, F 20%", "motion": "stretches C–F antisymmetrically"}, {"frequency_cm-1": 1156, "symmetry": "Ag", "relative_intensity": null, "raman_active": true, "kinetic_energy": "C 73%, F 23%", "motion": "stretches C–F antisymmetrically"}, {"frequency_cm-1": 1166, "symmetry": "Ag", "relative_intensity": null, "raman_active": true, "kinetic_energy": "C 78%, F 19%", "motion": "stretches C–F antisymmetrically"}, {"frequency_cm-1": 1175, "symmetry": "Au", "relative_intensity": 58, "raman_active": false, "kinetic_energy": "C 70%, F 20%", "motion": "stretches C–F"}, {"frequency_cm-1": 1179, "symmetry": "Au", "relative_intensity": 63, "raman_active": false, "kinetic_energy": "C 71%, F 18%", "motion": "stretches C–F"}, {"frequency_cm-1": 1180, "symmetry": "Ag", "relative_intensity": null, "raman_active": true, "kinetic_energy": "C 71%, F 21%", "motion": "stretches C–F antisymmetrically"}, {"frequency_cm-1": 1199, "symmetry": "Au", "relative_intensity": 53, "raman_active": false, "kinetic_energy": "C 67%, F 20%", "motion": "stretches C–F"}, {"frequency_cm-1": 1205, "symmetry": "Ag", "relative_intensity": null, "raman_active": true, "kinetic_energy": "C 68%, F 19%", "motion": "stretches C–F"}, {"frequency_cm-1": 1226, "symmetry": "Au", "relative_intensity": 62, "raman_active": false, "kinetic_energy": "C 74%, F 21%", "motion": "stretches C–F antisymmetrically"}, {"frequency_cm-1": 1234, "symmetry": "Ag", "relative_intensity": null, "raman_active": true, "kinetic_energy": "C 70%, F 20%", "motion": "stretches C–F"}, {"frequency_cm-1": 1440, "symmetry": "Ag", "relative_intensity": null, "raman_active": true, "kinetic_energy": "C 72%, O 27%", "motion": "stretches C–O"}, {"frequency_cm-1": 1441, "symmetry": "Au", "relative_intensity": 11, "raman_active": false, "kinetic_energy": "C 73%, O 26%", "motion": "stretches C–O"}, {"frequency_cm-1": 1454, "symmetry": "Au", "relative_intensity": 0, "raman_active": false, "kinetic_energy": "C 71%, O 28%", "motion": "stretches C–O symmetrically"}, {"frequency_cm-1": 1456, "symmetry": "Ag", "relative_intensity": null, "raman_active": true, "kinetic_energy": "C 70%, O 28%", "motion": "stretches C–O symmetrically"}, {"frequency_cm-1": 1585, "symmetry": "Ag", "relative_intensity": null, "raman_active": true, "kinetic_energy": "C 72%, O 28%", "motion": "stretches C–O antisymmetrically"}, {"frequency_cm-1": 1603, "symmetry": "Ag", "relative_intensity": null, "raman_active": true, "kinetic_energy": "C 71%, O 29%", "motion": "stretches C–O antisymmetrically"}, {"frequency_cm-1": 1616, "symmetry": "Au", "relative_intensity": 3, "raman_active": false, "kinetic_energy": "C 70%, O 30%", "motion": "stretches C–O antisymmetrically"}, {"frequency_cm-1": 1638, "symmetry": "Au", "relative_intensity": 100, "raman_active": false, "kinetic_energy": "C 70%, O 29%", "motion": "stretches C–O antisymmetrically"}]}, "ground_state": {"method": "r²SCAN+rVV10", "program": "dft", "energy_above_hull_meV_per_atom": 134, "magnetic_order": "ferromagnetic", "kind_of_order_is_decided_in_this_method": false}, "notes_on_the_results": {"notes": ["The second strongest line, at 1127 cm⁻¹, is 94% as strong as the strongest, so a small error could make them change places.", "The Born charges, as means over directions and each element's atoms, are 1.57 for Ru, 1.61 for C, −0.92 for O and −0.73 for F. A line's dipole needn't follow from the mean Born charges, since their principal values run from 1.09 to 2.09 for Ru, from 0.29 to 2.62 for C, from −2.07 to −0.14 for O and from −1.50 to −0.31 for F.", "The remaining notes are on the crystal's structure and ground state.", "The crystal's relaxation moved far from the starting structure.", "Its volume ends 9% smaller and its cell's c ends 10% shorter than in the measured structure from which it began. The calculation leaves out thermal and zero-point expansion.", "The magnetic order is undecided, since the lowest states are too close to rank with confidence.", "The ground state leaves out spin–orbit coupling, which is strong on Ru, and can change or remove the moments, and with them the order and any gap."]}, "run_times": {"this_property": ["r²SCAN+rVV10 finite-difference Γ-point phonons with their ground state (30 atoms, 60 k-points, spin-polarised): 25 min on 16 vCPUs (AMD EPYC).", "r²SCAN+rVV10 single point with Berry-phase polarisation, 91 runs (30 atoms, 175 k-points, spin-polarised): 40 to 93 s each on 16 vCPUs (AMD EPYC), summing to 1.9 h.", "HSE06 single point (30 atoms, 32 k-points, spin-polarised): 61 s on 16 vCPUs (AMD EPYC).", "HSE06 DFPT permittivity and Born charges with their ground state (30 atoms, 32 k-points, further k-points of its own for the field's response, spin-polarised): 18 min on 32 vCPUs (AMD EPYC).", "Together these used 47 vCPU-hours."]}}